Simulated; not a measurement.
{"formula": "BiCuO3", "space_group": "Pnma", "property": "vacancy", "of": {"defect": "O vacancy", "site": ["O", "8d", 0.1701, 0.4963, 0.8163], "charge": 0}, "method": {"name": "r²SCAN supercell, relaxed in a fixed cell", "program": "dft", "known_error": "In 25 pure metals the vacancy's energy was 0.3 eV from the measured one on average and up to 1.1 eV off, and O's in twelve oxides 0.8 eV and up to 1.9; no alloy or metallic compound was checked, and of magnetic compounds only two oxides, whose O vacancies were 0.3 and 0.9 eV too high."}, "notes": ["It is in a supercell of 80 atoms that repeats every 10.8 Å.", "In the compound the chemical potential of O is at most its element's, and wherever it is lower, the vacancy costs less by as much.", "Only the neutral defect was calculated, though in a crystal with a gap a charged one may cost less.", "An element's sites are numbered in the order in which the structure lists them.", "The values leave out spin–orbit coupling.", "The remaining notes are on the crystal's structure and ground state.", "r²SCAN binds monovalent Cu in oxides too weakly against divalent Cu and the metal, by about 0.1 eV for each Cu atom in our test against measurement. So it makes Cu₂O unstable against CuO and Cu, though the real one is stable.", "r²SCAN puts Cu's and Ag's filled d levels too high, so such a compound's gap is typically 0.8 to 1.5 eV too narrow, and can close."], "caution": "The crystal's structure or ground state is in some doubt; see the notes after the results.", "structure": {"cell": {"a": 8.892, "b": 6.124, "c": 5.299}, "sites": [["Bi", "4c", 0.1832, 0.25, 0.5123], ["Cu", "4a", 0, 0, 0], ["O", "4c", 0.4266, 0.25, 0.6507], ["O", "8d", 0.1701, 0.4963, 0.8163]], "relaxed_in": "r²SCAN", "starting_structure": "a calculated one from the Alexandria database"}, "values": {"formation_energy_with_its_atom_put_in_its_element_eV": 1.6, "the_same_with_no_atom_moved_eV": 2.29, "element_as": "O₂ molecules", "change_of_net_moment_muB": 0.0}, "ground_state": {"method": "r²SCAN", "program": "dft", "energy_above_hull_meV_per_atom": 28, "magnetic_order": "none"}, "notes_on_the_results": {"notes": ["Of the sites that DFT relaxed, the cheapest is O2.", "Relaxing moves the nearest atom, Cu, by 0.11 Å outwards.", "Some of its spins oppose each other, with up to 0.5 μB on one atom. The crystal's gap in r²SCAN is 0.81 eV, and the vacancy leaves 1.0 electrons in it, about 0.6 eV above the valence band.", "A learned potential (PET-OMat) gave DFT its first guesses, and found no other low minimum by pushing the atoms around this vacancy. Also relaxed: O1, 0.54 eV higher (its largest move is Bi's 0.31 Å and its shortest new contact is Cu–Cu at 2.65 Å).", "The remaining notes are on the crystal's structure and ground state.", "The crystal's relaxation moved far from the starting structure."]}, "run_times": {"this_property": ["The learned potential PET-OMat, relaxations of a supercell with a vacancy (79 atoms, 2 defect positions): 69 s on 16 vCPUs (Intel Xeon).", "r²SCAN relaxation in a fixed cell, 5 runs (16 k-points): from 81 s (79 atoms, 6 steps) to 4.8 min (79 atoms, spin-polarised, 8 steps) on 16 vCPUs (AMD EPYC), summing to 12 min.", "r²SCAN single point, 11 runs: from 13 s (20 atoms, 180 k-points) to 6.1 min (79 atoms, 45 k-points, spin-polarised) on 16 vCPUs (AMD EPYC), summing to 23 min.", "r²SCAN single point (20 atoms, 64 k-points): 17 s on 4 vCPUs (AMD EPYC).", "Together these used 9.5 vCPU-hours.", "Its runs, timed or not, include those on the perfect crystal, but not any shared ones behind its element's energy."]}}